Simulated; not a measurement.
{"material": "amorphous SiO₂/largely crystalline HfO₂ with an oxide layer of 75% Tb and 25% Y", "family": "dipole layers between amorphous silica and largely crystalline hafnia", "design": {"dopant": "Tb", "codopant": "Y", "share": 25}, "added_cations_1e14_per_cm2": {"Tb": 5.44, "Y": 1.81}, "method": "Learned potentials made this structure. NEP89 quenched the two films, and PET-MAD relaxed them, and then, with every mass set to 25 u, melted the middle of the stack at 5000 K, held it at 3200 K for 4.5 ps, cooled it to 1400 K in 9 ps and then to 100 K, and relaxed it. r²SCAN in our DFT code at 500 eV (PAW, Γ point, dipole correction) then relaxed it for up to 12 steps, towards 0.12 eV/Å. Atoms tagged 0 stayed where the potentials put them, and those tagged 2 moved as one body. The undoped stacks' and crystalline oxides' values were calculated beforehand in our DFT code, with the same PAW files. A threshold shift is the vacuum step of a blank, which is the same stack with a layer of HfO₂, less this stack's. The learned potential is poor for open 4f shells, so it melted Y in place of Tb, and only the DFT relaxation tells the two apart. There Tb is trivalent, with its 4f electrons held in the core, so their levels are left out of the gap.", "check_against_measurements": "This method missed its check: for six elements, differences between mean shifts were 0.32 V off, where 0.25 was allowed and predicting no change gives 0.44. That supports a large change's direction, and not its size. The other quantities are unchecked. No measured shift was compared for Tb. Measured with Y alone, in other stacks: −0.14 V for 0.1 nm of its oxide, and −0.22 V for 0.7 nm (Zheng et al., IEEE Transactions on Electron Devices, 2022).", "limits": "There is no silicon channel, gate metal or fixed charge, and the layer was put at the interface by hand. The potentials have no explicit long-range electrostatics. PET-MAD's energies favour large dipoles more than r²SCAN's do, so it probably exaggerates differences between layers. The slab's free faces can set its gap. The melt's height is fixed by an assumed volume for each oxide, which the added thickness mostly repeats.", "note": "This is one small glass. Its step scatters from glass to glass by 0.6 to 1.2 V, depending on the layer, so only the mean of many is a prediction. A state's shares are as our DFT code divides it among the atoms, and another division would give other shares.", "caution": "Some of these results are doubtful; see the notes after them.", "zero_of_the_shifts": "The blank only adds HfO₂ to HfO₂, which should shift nothing, yet its vacuum step lies 0.26 ± 0.05 V from that of the stack with no layer, for an unknown cause. So the zero of these shifts is unsure by about that much, and those from the blank were mostly more negative than the measured ones.", "threshold_shift_of_all_cells_V": {"mean": -0.45, "standard_error": 0.07, "cells": 126, "mean_from_the_stack_with_no_layer": -0.193}, "r2SCAN": {"vacuum_step_hafnia_less_silica_eV": -1.068, "slab_gap_eV": 4.462, "highest_filled_state_shares": {"Si": 0.0, "O": 0.95, "Hf": 0.04, "Y": 0.0, "Tb": 0.0}, "lowest_empty_state_shares": {"Si": 0.05, "O": 0.58, "Hf": 0.06, "Y": 0.04, "Tb": 0.27}, "threshold_shift_V": -0.907, "largest_force_left_eV_per_angstrom": 0.119, "dopants": {"Tb": {"effective_coordination_number": 5.33, "oxygen_bond_angstrom": 2.264, "share_of_its_oxygens_on_Si": 0.5, "share_of_its_oxygens_on_Hf": 0.5}, "Y": {"effective_coordination_number": 4.87, "oxygen_bond_angstrom": 2.243, "share_of_its_oxygens_on_Si": 0.6, "share_of_its_oxygens_on_Hf": 0.2}}, "Si_O_Si_bridges": 41, "oxygens_on_one_Si": 15, "O_O_bonds": 0}, "structure_from_the_learned_potentials": {"cell_angstrom": [10.5, 10.5, 29.0], "elements": "Si Si O O O Si O Si Si O O Si O O Si O O O O O O Si O O Si Si Si Si O O O Si O O O O Si O Si O O O O O Si O O O Si O O Si O Si O O Si O O O Si O Si O O O O O Si O Si O O O O Hf O Hf O Hf O O Hf O Hf Hf O O Hf O O O Hf O Hf O Hf O O O Hf O Hf O Hf Hf O Hf O O O O O O O O O O O O Hf O O O O Hf Hf O O Hf O O O Hf Hf Hf O Hf O O Hf O O O O Y Tb O Tb O Tb O Tb O O O Y O O O Tb O O Tb", "tags": "01101100010001111011011010111101100111011111110010010011101000001100010021211111222212222112121221111122111221211121212122121212122221222111221111111111111111111111", "positions_angstrom": [[5.265, 9.789, 6.083], [7.645, 5.675, 9.128], [1.624, 7.813, 16.321], [4.364, 3.748, 6.488], [8.695, 5.123, 10.22], [1.921, 9.078, 15.328], [2.082, 4.79, 7.138], [4.171, 7.804, 8.096], [0.012, 1.104, 6.81], [4.375, 10.256, 11.419], [4.382, 6.175, 7.816], [0.307, 8.926, 5.818], [2.952, 1.602, 7.293], [10.11, 0.954, 12.573], [9.734, 7.836, 11.06], [8.698, 3.135, 13.485], [6.519, 6.013, 12.674], [5.263, 8.869, 7.46], [10.155, 3.422, 11.325], [0.242, 8.902, 11.743], [6.665, 4.502, 8.608], [4.41, 8.63, 11.231], [1.801, 2.912, 9.031], [0.81, 10.486, 5.921], [0.61, 10.164, 12.722], [8.231, 9.89, 6.055], [8.073, 7.368, 16.353], [6.948, 7.113, 11.587], [3.383, 4.699, 12.352], [2.057, 0.233, 12.343], [0.596, 0.721, 8.308], [8.458, 2.657, 15.088], [0.799, 2.982, 13.776], [3.448, 6.298, 5.447], [4.139, 8.991, 5.157], [6.848, 7.405, 15.336], [3.11, 0.75, 11.262], [6.162, 3.282, 11.034], [2.056, 1.378, 8.626], [0.065, 6.418, 11.015], [9.362, 8.336, 9.601], [9.256, 6.309, 15.996], [6.758, 6.727, 10.033], [9.181, 1.188, 15.254], [10.331, 4.736, 10.298], [3.213, 2.354, 11.396], [1.498, 8.148, 5.027], [10.365, 4.466, 8.614], [10.127, 2.627, 12.737], [6.758, 9.815, 5.396], [2.825, 8.132, 7.238], [5.631, 3.574, 9.535], [8.307, 6.558, 7.908], [2.994, 7.885, 5.63], [4.119, 8.124, 9.699], [2.672, 0.44, 9.741], [3.047, 3.939, 10.938], [8.932, 0.849, 6.447], [8.416, 7.688, 11.958], [9.318, 9.075, 5.129], [3.603, 5.219, 6.708], [0.397, 2.699, 6.699], [4.455, 2.186, 7.094], [5.073, 0.924, 6.257], [4.138, 4.263, 9.783], [1.625, 4.75, 10.66], [5.297, 2.321, 8.493], [10.45, 8.149, 7.236], [1.056, 3.74, 7.808], [3.465, 7.785, 12.24], [9.045, 8.014, 8.066], [8.076, 9.159, 7.488], [2.107, 5.735, 23.913], [6.843, 2.568, 15.115], [9.102, 5.735, 23.91], [9.181, 8.624, 18.73], [7.47, 4.578, 18.294], [3.925, 6.08, 19.8], [1.467, 5.885, 14.433], [7.397, 0.829, 19.886], [9.095, 2.926, 23.969], [2.101, 0.485, 23.919], [0.353, 1.777, 23.547], [0.357, 0.523, 21.964], [0.652, 5.961, 16.355], [9.109, 9.614, 22.45], [9.107, 0.486, 23.921], [0.352, 3.249, 22.161], [3.854, 7.025, 23.545], [7.518, 1.906, 18.003], [5.731, 7.17, 19.853], [5.604, 8.175, 23.972], [7.37, 5.933, 19.796], [5.6, 0.484, 23.906], [2.047, 8.563, 18.569], [7.362, 0.518, 21.963], [2.105, 4.362, 22.442], [3.734, 2.079, 18.019], [2.096, 7.16, 20.026], [4.857, 5.04, 14.561], [9.116, 3.365, 18.407], [9.049, 7.151, 20.116], [9.1, 4.36, 22.444], [7.34, 5.771, 21.963], [0.317, 5.986, 19.894], [3.82, 0.818, 19.837], [3.718, 9.955, 18.314], [5.597, 4.365, 22.446], [2.107, 2.927, 23.97], [0.296, 7.275, 18.252], [2.104, 8.177, 23.971], [5.621, 1.862, 19.946], [0.316, 9.834, 18.452], [5.495, 9.856, 20.234], [7.359, 8.495, 22.16], [9.141, 4.596, 20.262], [5.6, 5.733, 23.924], [0.455, 2.137, 18.089], [3.842, 0.516, 21.958], [9.147, 1.941, 19.944], [5.605, 9.606, 22.442], [5.597, 2.925, 23.97], [2.107, 9.879, 20.277], [3.855, 8.492, 22.153], [9.15, 9.923, 20.364], [3.849, 1.776, 23.539], [2.145, 3.473, 18.52], [3.851, 3.239, 22.145], [2.031, 4.63, 20.252], [7.354, 7.024, 23.547], [0.357, 8.495, 22.15], [0.359, 5.772, 21.958], [7.347, 3.245, 22.151], [0.4, 0.801, 19.837], [0.357, 7.029, 23.541], [2.106, 9.613, 22.444], [3.858, 5.768, 21.962], [5.491, 8.754, 18.492], [7.52, 7.247, 17.946], [7.448, 9.806, 18.566], [7.35, 1.779, 23.541], [9.109, 8.175, 23.973], [8.834, 8.826, 16.564], [5.626, 4.678, 20.276], [9.287, 3.467, 16.238], [2.886, 4.04, 14.525], [7.643, 0.193, 16.507], [0.273, 4.763, 18.256], [3.917, 0.464, 16.247], [1.786, 10.394, 16.296], [0.825, 1.914, 15.831], [5.893, 8.326, 11.861], [6.29, 3.926, 13.13], [5.729, 9.787, 16.65], [2.117, 1.96, 20.021], [1.756, 4.087, 16.459], [5.092, 7.153, 14.193], [3.849, 7.499, 18.234], [3.484, 8.983, 14.899], [3.042, 2.011, 15.097], [1.866, 6.365, 12.357], [0.802, 9.384, 14.148], [3.795, 4.721, 18.339], [5.61, 3.393, 18.402]]}, "structure_after_r2SCAN": {"cell_angstrom": [10.5, 10.5, 29.0], "elements": "Si Si O O O Si O Si Si O O Si O O Si O O O O O O Si O O Si Si Si Si O O O Si O O O O Si O Si O O O O O Si O O O Si O O Si O Si O O Si O O O Si O Si O O O O O Si O Si O O O O Hf O Hf O Hf O O Hf O Hf Hf O O Hf O O O Hf O Hf O Hf O O O Hf O Hf O Hf Hf O Hf O O O O O O O O O O O O Hf O O O O Hf Hf O O Hf O O O Hf Hf Hf O Hf O O Hf O O O O Y Tb O Tb O Tb O Tb O O O Y O O O Tb O O Tb", "tags": "01101100010001111011011010111101100111011111110010010011101000001100010021211111222212222112121221111122111221211121212122121212122221222111221111111111111111111111", "positions_angstrom": [[5.265, 9.789, 6.083], [7.645, 5.673, 9.122], [1.697, 7.815, 16.138], [4.364, 3.748, 6.488], [8.682, 5.109, 10.214], [1.993, 9.09, 15.175], [2.082, 4.79, 7.138], [4.171, 7.804, 8.096], [0.012, 1.104, 6.81], [4.433, 10.319, 11.405], [4.382, 6.175, 7.816], [0.307, 8.926, 5.818], [2.952, 1.602, 7.293], [10.106, 0.915, 12.415], [9.75, 7.824, 11.023], [8.733, 3.138, 13.341], [6.504, 6.041, 12.606], [5.263, 8.869, 7.46], [10.165, 3.356, 11.185], [0.321, 8.845, 11.678], [6.665, 4.502, 8.608], [4.479, 8.694, 11.203], [1.799, 2.909, 9.026], [0.81, 10.486, 5.921], [0.631, 10.158, 12.616], [8.231, 9.89, 6.055], [8.153, 7.39, 16.141], [6.972, 7.148, 11.552], [3.443, 4.79, 12.23], [2.075, 0.24, 12.264], [0.596, 0.721, 8.308], [8.548, 2.68, 14.946], [0.84, 2.955, 13.597], [3.448, 6.298, 5.447], [4.139, 8.991, 5.157], [6.917, 7.414, 15.142], [3.155, 0.791, 11.231], [6.14, 3.278, 11.0], [2.056, 1.378, 8.626], [0.059, 6.404, 10.932], [9.35, 8.366, 9.592], [9.325, 6.328, 15.772], [6.775, 6.752, 10.002], [9.296, 1.228, 15.074], [10.326, 4.734, 10.269], [3.228, 2.398, 11.369], [1.498, 8.148, 5.027], [10.365, 4.466, 8.614], [10.148, 2.589, 12.596], [6.758, 9.815, 5.396], [2.825, 8.132, 7.238], [5.626, 3.579, 9.508], [8.307, 6.558, 7.908], [2.994, 7.885, 5.63], [4.13, 8.165, 9.686], [2.72, 0.455, 9.718], [3.058, 3.971, 10.87], [8.932, 0.849, 6.447], [8.455, 7.676, 11.947], [9.318, 9.075, 5.129], [3.603, 5.219, 6.708], [0.397, 2.699, 6.699], [4.455, 2.186, 7.094], [5.073, 0.924, 6.257], [4.131, 4.273, 9.698], [1.621, 4.756, 10.624], [5.297, 2.321, 8.493], [10.45, 8.149, 7.236], [1.056, 3.74, 7.808], [3.562, 7.831, 12.209], [9.045, 8.014, 8.066], [8.076, 9.159, 7.488], [2.191, 5.83, 23.673], [6.933, 2.548, 15.027], [9.187, 5.83, 23.67], [9.262, 8.677, 18.504], [7.571, 4.636, 18.064], [4.005, 6.136, 19.559], [1.514, 5.902, 14.267], [7.476, 0.887, 19.648], [9.18, 3.02, 23.729], [2.186, 0.579, 23.679], [0.438, 1.871, 23.307], [0.442, 0.618, 21.724], [0.704, 5.971, 16.171], [9.194, 9.709, 22.21], [9.192, 0.581, 23.681], [0.437, 3.344, 21.921], [3.939, 7.119, 23.306], [7.625, 1.941, 17.784], [5.814, 7.237, 19.623], [5.688, 8.269, 23.733], [7.451, 5.994, 19.562], [5.684, 0.579, 23.666], [2.137, 8.624, 18.342], [7.447, 0.612, 21.723], [2.19, 4.457, 22.202], [3.786, 2.119, 17.773], [2.179, 7.233, 19.794], [4.89, 5.023, 14.496], [9.2, 3.415, 18.212], [9.123, 7.223, 19.901], [9.184, 4.455, 22.204], [7.425, 5.866, 21.724], [0.396, 6.054, 19.668], [3.906, 0.891, 19.603], [3.83, 10.002, 18.101], [5.682, 4.459, 22.206], [2.191, 3.022, 23.73], [0.365, 7.325, 18.037], [2.189, 8.272, 23.732], [5.7, 1.937, 19.683], [0.394, 9.884, 18.228], [5.596, 9.94, 20.012], [7.443, 8.59, 21.921], [9.225, 4.67, 20.032], [5.684, 5.827, 23.684], [0.526, 2.182, 17.898], [3.927, 0.61, 21.718], [9.223, 2.014, 19.749], [5.69, 9.701, 22.202], [5.682, 3.02, 23.73], [2.193, 9.957, 20.035], [3.94, 8.586, 21.913], [9.229, 9.999, 20.12], [3.934, 1.87, 23.3], [2.227, 3.523, 18.31], [3.936, 3.334, 21.905], [2.119, 4.709, 20.02], [7.438, 7.119, 23.308], [0.442, 8.59, 21.911], [0.443, 5.867, 21.719], [7.432, 3.34, 21.911], [0.476, 0.863, 19.608], [0.442, 7.123, 23.302], [2.191, 9.708, 22.204], [3.943, 5.863, 21.722], [5.577, 8.806, 18.282], [7.616, 7.278, 17.732], [7.52, 9.848, 18.335], [7.434, 1.873, 23.302], [9.194, 8.269, 23.733], [8.915, 8.847, 16.336], [5.707, 4.748, 20.019], [9.376, 3.532, 16.048], [2.92, 4.041, 14.331], [7.701, 0.207, 16.263], [0.359, 4.806, 18.047], [4.036, 0.489, 16.02], [1.915, 10.4, 16.15], [0.925, 1.911, 15.656], [5.98, 8.415, 11.786], [6.329, 3.939, 13.075], [5.809, 9.725, 16.398], [2.204, 2.031, 19.808], [1.805, 4.08, 16.247], [5.083, 7.155, 14.149], [3.936, 7.542, 17.996], [3.545, 8.978, 14.729], [3.121, 2.015, 14.843], [1.905, 6.453, 12.225], [0.825, 9.416, 14.054], [3.859, 4.777, 18.096], [5.697, 3.45, 18.115]]}, "notes_on_the_results": {"known_limit": "Where our DFT code holds a lanthanide's 4f shell in the core, it uses pslibrary's PAW files with an added f projector. That projector was set by agreement with VASP, so a repeat in VASP isn't wholly independent. "}, "run_times": ["melt and quench of 2 cells with the learned potential PET-MAD, 64 runs (164 atoms): 2,499 to 4,549 s each on 4 vCPUs (AMD EPYC, Intel Xeon).", "r²SCAN relaxation in our DFT code, 127 runs (164 atoms): 147 to 1,082 s each on 16 vCPUs (AMD EPYC, Intel Xeon).", "HSE06 single point in our DFT code, 4 runs (164 atoms): 562 to 1,181 s each on 16 vCPUs (AMD EPYC, Intel Xeon)."]}